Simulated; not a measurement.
{"formula": "Mn4Si7", "space_group": "P-4c2", "property": "vacancy", "of": {"defect": "Si vacancy", "charge": 0}, "method": {"name": "r²SCAN supercell, relaxed in a fixed cell", "program": "dft", "known_error": "In 25 pure metals the vacancy's energy was 0.3 eV from the measured one on average and up to 1.1 eV off, and five vacancies other than O's in compounds with a gap were 0.2 to 1.1 eV too low; no alloy or metallic compound was checked, and of magnetic compounds only two oxides, whose O vacancies were 0.3 and 0.9 eV too high."}, "notes": ["Those differ slightly, which adds to the error of any difference between the runs, and can by itself fail a check.", "Only the neutral defect was calculated, though in a crystal with a gap a charged one may cost less.", "An element's sites are numbered in the order in which the structure lists them.", "The remaining notes are on the crystal's structure and ground state.", "A real form can lie above another if it is made at high pressure or temperature. DFT can also misrank two forms, as r²SCAN puts rutile above anatase, and hcp Co above bcc.", "In an intermetallic compound, boride, carbide or silicide of a transition metal, the gap in r²SCAN can be too wide as well as too narrow.", "r²SCAN can choose the wrong magnetic order, or give one to a crystal that really has none."], "values": {"formation_energy_with_its_atom_put_in_its_element_eV": null, "element_as": null, "change_of_net_moment_muB": null}, "structure": {"cell": {"a": 5.463, "c": 17.193}, "sites": [["Mn", "2a", 0, 0, 0.25], ["Mn", "2c", 0, 0, 0], ["Mn", "4h", 0.5, 0.5, 0.1303], ["Mn", "4i", 0, 0.5, 0.0651], ["Mn", "4i", 0, 0.5, 0.3086], ["Si", "4e", 0.3339, 0.3339, 0.25], ["Si", "8j", 0.1593, 0.3219, 0.6827], ["Si", "8j", 0.1561, 0.1977, 0.3868], ["Si", "8j", 0.2282, 0.3462, 0.9604]], "relaxed_in": "r²SCAN", "starting_structure": "a measured one from the Crystallography Open Database"}, "ground_state": {"method": "r²SCAN", "program": "dft", "energy_above_hull_meV_per_atom": 18, "magnetic_order": "ferrimagnetic"}, "notes_on_the_results": {"notes": ["Its energy isn't settled. It changes the moments of atoms over 5.0 Å away by up to 0.6 μB, so the supercell has left the crystal's magnetic state. In a supercell of 176 atoms that repeats every 10.9 Å, the calculation gave 2.03 eV for the vacancy on Si3, against Si (space group Fd-3m). The cell's net moment changed by 2.00 μB. A lone vacancy's energy in this crystal may be very different, so nothing here counts as a value. A learned potential (PET-OMat) gave DFT its first guess.", "The remaining notes are on the crystal's structure and ground state.", "The crystal lies 18 meV per atom above another structure of this formula, one from our own calculations in space group C2/m."]}, "run_times": {"this_property": ["Choice of a supercell: 2 s on 16 vCPUs (AMD EPYC).", "The learned potential PET-OMat, relaxations of a supercell with a vacancy (175 atoms, 4 defect positions): 13 min on 16 vCPUs (AMD EPYC).", "r²SCAN relaxation in a fixed cell, 3 runs (175 atoms, 4 k-points, spin-polarised): from 98 min (9 steps) to 2.9 h (16 steps) on 16 vCPUs, summing to 6.8 h.", "r²SCAN relaxation in a fixed cell (175 atoms, 4 k-points, spin-polarised, 12 steps): 3.9 h on 32 vCPUs (AMD EPYC).", "r²SCAN relaxation in a fixed cell, with its SCF unconverged (175 atoms, 4 k-points, spin-polarised): 27 min on 16 vCPUs (AMD EPYC).", "r²SCAN single point (44 atoms, 32 k-points, spin-polarised): 35 s on 16 vCPUs (AMD EPYC).", "r²SCAN single point (44 atoms, 16 k-points, spin-polarised): 74 s on 4 vCPUs (AMD EPYC).", "r²SCAN single point (175 atoms, 4 k-points, spin-polarised): 24 min on 16 vCPUs (AMD EPYC).", "r²SCAN single point (175 atoms, 4 k-points, spin-polarised): 80 min on 32 vCPUs (Intel Xeon).", "r²SCAN relaxation in a fixed cell, 4 runs (4 k-points, spin-polarised): from 2.8 min (175 atoms, 6 steps) to 6.2 min (175 atoms, 9 steps) on 16 vCPUs (AMD EPYC), summing to 18 min.", "r²SCAN single point, 6 runs (spin-polarised): from 1.9 min (175 atoms, 4 k-points) to 5.6 min (175 atoms, 8 k-points) on 16 vCPUs (AMD EPYC), summing to 23 min.", "r²SCAN single point, with its SCF unconverged (175 atoms, 4 k-points, spin-polarised): 32 min on 16 vCPUs (AMD EPYC).", "Together these used 314 vCPU-hours.", "Its runs, timed or not, include those on the perfect crystal, but not any shared ones behind its element's energy."]}}